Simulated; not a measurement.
{"formula": "Na2Cr2TiS6", "space_group": "C2/m", "property": "band gap and magnetic moments under pressure", "method": {"name": "r²SCAN, from cells of slightly less and more volume with the shape and atoms relaxed, at 0 K", "program": "dft", "known_error": "In our tests of r²SCAN on nine mostly stiff crystals without moments, the gap's dE/d ln V was on average 1.0 eV from the measured one and its dE/dP 7 meV per GPa, though a soft crystal's error per GPa can be many times that, and those tests say nothing of a magnet's slopes."}, "notes": ["The remaining notes are on the crystal's structure and ground state.", "r²SCAN can choose the wrong magnetic order, or give one to a crystal that really has none."], "caution": "Some of these results are doubtful; see the notes after them.", "structure": {"cell": {"a": 6.066, "b": 10.448, "c": 6.987, "beta": 106.52}, "sites": [["Na", "4g", 0, 0.1668, 0], ["Cr", "4h", 0, 0.3342, 0.5], ["Ti", "2c", 0, 0, 0.5], ["S", "4i", 0.2675, 0, 0.2967], ["S", "8j", 0.2343, 0.1683, 0.7006]], "relaxed_in": "r²SCAN", "starting_structure": "a calculated one from the Alexandria database"}, "values": {"gap_slope_with_pressure_meV_per_GPa": -15.4, "gap_slope_with_log_volume_eV": 0.75, "least_direct_gap_slope_with_log_volume_eV": 0.45, "log_moment_slope_with_log_volume": 0.23, "hydrostatic_bulk_modulus_GPa": 48.9}, "ground_state": {"method": "r²SCAN", "program": "dft", "energy_above_hull_meV_per_atom": 0, "band_gap_eV": 1.17, "magnetic_order": "antiferromagnetic"}, "notes_on_the_results": {"notes": ["With 2% less and more volume (steps of 0.02 in ln V), and the shape and atoms relaxed, in the same magnetic order, the pressure changes by +1.03 and −0.93 GPa, which is a bulk modulus of 48.9 GPa. Each 1% of volume changes a by 0.23%, b by 0.23% and c by 0.52%, and the angles too.", "The r²SCAN gap changes by −18 meV when squeezed and by +12 meV when stretched, so dE/d ln V is 0.75 eV and dE/dP is −15.4 meV per GPa.", "The least direct gap changes by −9 meV when squeezed and by +9 meV when stretched, so its dE/d ln V is 0.45 eV and its dE/dP is −9.2 meV per GPa.", "The integral of the spin density's size, which is 0.61 μB per atom, changes by −0.46% when squeezed and by +0.45% when stretched, so d ln m/d ln V is 0.23.", "A slope of under 1 eV in the volume is within the method's error, so even its sign is unsure.", "The remaining notes are on the crystal's structure and ground state.", "Without a U, the gap in r²SCAN of a compound with moments on an open d shell can be several times too narrow."]}, "run_times": {"this_property": ["r²SCAN relaxation in a fixed cell, 7 runs (22 atoms, 90 k-points, spin-polarised): from 31 s (1 step) to 91 s (4 steps) on 16 vCPUs (Intel Xeon), summing to 6.5 min.", "r²SCAN single point with band energies, 3 runs (22 atoms, 90 k-points, bands at 49 k-points, spin-polarised): 39 to 54 s each on 16 vCPUs (Intel Xeon), summing to 2.3 min.", "Together these used 2.4 vCPU-hours."]}}